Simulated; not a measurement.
{"formula": "MoFeAs", "space_group": "Pnma", "property": "orbital make-up of the electronic states", "method": {"name": "r²SCAN, with Löwdin's projections of the states", "program": "our DFT code", "known_error": "In our tests on 61 crystals, our DFT code and VASP agreed within 0.05 eV on a centre and 1 point on a share nine times in ten, but another choice of orbitals often changes a share by 10 to 60% of itself, and typically moves a centre by 0.1 eV, or by 0.3 for an early metal's d and 0.7 for a metal's p."}, "notes": ["Our DFT code projects the states on free atoms' orbitals, made orthogonal by Löwdin's method, and our own script averages over energy, so counts and shares are approximate.", "A shell's centre is the mean energy of the middle 80% of its filled states, over all its element's atoms, and its marks are the means around their 10% and 90% points. Its count includes its share of the bonds, so a formally empty shell has one too.", "Energies are from the Fermi level, and states are counted down to −12 eV, or −17 for Mo 4d, As 4s and As 4p. A shell may have gaps between its marks, so its centre is a mean and needn't be a level. Weight in a distant band can pull a mark far out, and the centre too.", "Densities of states are of both spins, and are converged to about 5%, except beside narrow peaks and in dips. Those at the Fermi level are averaged over about 0.1 eV, so beside a steep edge they take in its tail.", "The rest of the states lies in shells that aren't named, such as most elements' outer s, or in no orbital, as between the atoms. Most metals' empty p shells aren't projected on, so their neighbours' counts and shares take in part of that weight.", "The remaining notes are on the crystal's structure and ground state.", "r²SCAN puts the magnetic metals Cr, Fe and Co too low in energy beside many of their compounds, so one that has been made can seem unstable, most of all where that element is among its competing phases.", "r²SCAN can give a metal moments that are too large, or that the real one lacks, and can choose the wrong order."], "structure": {"cell": {"a": 6.019, "b": 3.913, "c": 6.92}, "sites": [["Mo", "4c", 0.0158, 0.25, 0.1864], ["Fe", "4c", 0.1399, 0.25, 0.5617], ["As", "4c", 0.2606, 0.25, 0.8847]], "relaxed_in": "r²SCAN", "starting_structure": "a calculated one from the Alexandria database"}, "values": {"filled_shells": {"Mo 4d": {"electrons_per_atom": 5.5, "centre_eV": -2.76, "lower_mark_eV": -6.6, "upper_mark_eV": -0.5}, "Fe 3d": {"electrons_per_atom": 6.9, "centre_eV": -2.31, "lower_mark_eV": -4.8, "upper_mark_eV": -0.6}, "As 4s": {"electrons_per_atom": 1.5, "centre_eV": -13.02, "lower_mark_eV": -13.7, "upper_mark_eV": -10.1}, "As 4p": {"electrons_per_atom": 3.6, "centre_eV": -5.47, "lower_mark_eV": -7.2, "upper_mark_eV": -3.0}}, "states_at_the_fermi_level_per_eV_per_atom": 0.51, "mean_states_per_eV_per_atom_in_ranges_from_the_fermi_level": {"−1.5 to 0 eV": 0.92, "−0.3 to 0 eV": 0.64, "0 to 0.3 eV": 0.7, "0 to 1.5 eV": 0.81}, "shares_at_the_fermi_level_percent": {"Mo 4d": 58, "Fe 3d": 32, "As 4p": 4, "As 4s": 1, "the rest": 5}, "states_at_the_fermi_level_per_eV_per_atom_of_its_element": {"Mo 4d": 0.9, "Fe 3d": 0.49, "As 4s": 0.017, "As 4p": 0.059}}, "ground_state": {"method": "r²SCAN", "program": "our DFT code", "energy_above_hull_meV_per_atom": 197, "magnetic_order": "antiferromagnetic"}, "notes_on_the_results": {"notes": ["Within 1.5 eV of the Fermi level the density of states, per eV and atom and averaged over about 0.1 eV, is highest (1.42) at −1.45 eV. It stays above half of that from −1.78 to −0.18 eV, which reaches beyond those 1.5 eV. Within 1.5 eV of the Fermi level it is lowest (0.46) at −0.05 eV."]}, "run_times": {"this_property": ["Our DFT code, r²SCAN single point with density of states (12 atoms, 270 k-points, 1,870-point k-mesh for the density of states, spin-polarised): 4.0 min on 16 vCPUs (Intel Xeon)."]}}